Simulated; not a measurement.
{"material": "amorphous SiO₂/largely crystalline HfO₂ with an oxide layer of 50% La and 50% Sm", "family": "dipole layers between amorphous silica and largely crystalline hafnia", "design": {"dopant": "La", "codopant": "Sm", "share": 50}, "added_cations_1e14_per_cm2": {"La": 3.63, "Sm": 3.63}, "method": "Learned potentials made this structure. NEP89 quenched the two films, and PET-MAD relaxed them, and then, with every mass set to 25 u, melted the middle of the stack at 5000 K, held it at 3200 K for 4.5 ps, cooled it to 1400 K in 9 ps and then to 100 K, and relaxed it. r²SCAN in our DFT code at 500 eV (PAW, Γ point, dipole correction) then relaxed it for up to 12 steps, towards 0.12 eV/Å. Atoms tagged 0 stayed where the potentials put them, and those tagged 2 moved as one body. The undoped stacks' and crystalline oxides' values were calculated beforehand in our DFT code, with the same PAW files. A threshold shift is the vacuum step of a blank, which is the same stack with a layer of HfO₂, less this stack's. The learned potential is poor for open 4f shells, so it melted Y in place of Sm, and only the DFT relaxation tells the two apart. There Sm is trivalent, with its 4f electrons held in the core, so their levels are left out of the gap.", "check_against_measurements": "This method missed its check: for six elements, differences between mean shifts were 0.32 V off, where 0.25 was allowed and predicting no change gives 0.44. That supports a large change's direction, and not its size. The other quantities are unchecked. No measured shift was compared for Sm.", "limits": "There is no silicon channel, gate metal or fixed charge, and the layer was put at the interface by hand. The potentials have no explicit long-range electrostatics. PET-MAD's energies favour large dipoles more than r²SCAN's do, so it probably exaggerates differences between layers. The slab's free faces can set its gap. The melt's height is fixed by an assumed volume for each oxide, which the added thickness mostly repeats.", "note": "This is one small glass. Its step scatters from glass to glass by 0.6 to 1.2 V, depending on the layer, so only the mean of many is a prediction. A state's shares are as our DFT code divides it among the atoms, and another division would give other shares.", "caution": "Some of these results are doubtful; see the notes after them.", "zero_of_the_shifts": "The blank only adds HfO₂ to HfO₂, which should shift nothing, yet its vacuum step lies 0.26 ± 0.05 V from that of the stack with no layer, for an unknown cause. So the zero of these shifts is unsure by about that much, and those from the blank were mostly more negative than the measured ones.", "threshold_shift_of_all_cells_V": {"mean": -0.546, "standard_error": 0.072, "cells": 128, "mean_from_the_stack_with_no_layer": -0.282}, "r2SCAN": {"vacuum_step_hafnia_less_silica_eV": 0.362, "slab_gap_eV": 3.14, "highest_filled_state_shares": {"Si": 0.0, "O": 0.95, "Hf": 0.04, "Sm": 0.0, "La": 0.0}, "lowest_empty_state_shares": {"Si": 0.41, "O": 0.57, "Hf": 0.0, "Sm": 0.0, "La": 0.02}, "threshold_shift_V": -1.989, "largest_force_left_eV_per_angstrom": 0.194, "dopants": {"La": {"effective_coordination_number": 4.54, "oxygen_bond_angstrom": 2.342, "share_of_its_oxygens_on_Si": 0.47, "share_of_its_oxygens_on_Hf": 0.42}, "Sm": {"effective_coordination_number": 6.58, "oxygen_bond_angstrom": 2.36, "share_of_its_oxygens_on_Si": 0.32, "share_of_its_oxygens_on_Hf": 0.64}}, "Si_O_Si_bridges": 42, "oxygens_on_one_Si": 11, "O_O_bonds": 0}, "structure_from_the_learned_potentials": {"cell_angstrom": [10.5, 10.5, 29.0], "elements": "Si Si O O Si O O Si O Si Si Si O O O O Si Si O O O O Si O O O O O Si O Si O O O O O Si O Si O Si O O O O O O O O O Si O Si Si Si Si O Si O O O O O Si Si O O O O O O Si O O O O O O Hf O O O O O Hf O O Hf O Hf O O Hf O O O Hf Hf O Hf Hf O O Hf O O O O Hf Hf O Hf Hf Hf O O O O Hf O O O O O O O Hf O Hf Hf O O Hf O O O O Hf Hf Hf O Hf O O O Sm La O O O O O O O O Sm Sm La Sm O La O La O", "tags": "10011110111001011101001010100101101010011100011111101000111000010011101011221221211222222111112112122221121222212121111222111111212221212121112211111111111111111111", "positions_angstrom": [[9.587, 3.274, 12.677], [10.06, 7.42, 6.139], [2.42, 7.739, 7.278], [3.736, 8.033, 9.591], [6.282, 0.477, 15.001], [0.682, 3.306, 9.422], [4.219, 4.16, 9.808], [6.4, 3.985, 6.686], [5.304, 9.976, 10.18], [6.91, 1.836, 12.113], [0.484, 8.732, 11.357], [7.18, 6.887, 5.833], [9.618, 8.591, 7.191], [3.919, 8.681, 12.105], [2.889, 2.609, 8.202], [0.946, 9.338, 9.884], [1.211, 2.545, 10.772], [7.514, 5.043, 9.297], [6.654, 5.325, 5.743], [9.845, 6.654, 13.699], [2.307, 5.9, 5.482], [6.117, 7.909, 5.102], [5.118, 4.057, 11.125], [0.992, 3.598, 6.676], [2.252, 3.456, 11.57], [8.722, 7.001, 5.273], [0.564, 7.067, 11.402], [6.251, 1.048, 8.25], [8.091, 9.01, 7.556], [8.552, 6.117, 9.654], [3.432, 8.661, 8.128], [1.93, 1.137, 10.377], [5.112, 0.939, 20.058], [0.709, 1.144, 8.123], [6.537, 4.704, 10.51], [4.889, 4.062, 7.255], [0.388, 6.012, 12.665], [2.571, 5.163, 7.956], [4.986, 8.916, 5.727], [5.766, 9.469, 14.968], [1.576, 0.137, 9.12], [6.052, 7.605, 11.054], [0.806, 8.001, 5.235], [0.138, 6.085, 6.9], [6.625, 2.439, 6.104], [8.042, 4.361, 16.202], [9.441, 9.077, 11.602], [9.936, 3.053, 14.216], [0.022, 2.179, 11.839], [10.028, 4.725, 12.059], [2.838, 4.213, 12.883], [2.778, 10.134, 8.12], [2.932, 9.073, 13.312], [1.266, 2.675, 8.011], [3.678, 4.028, 8.322], [6.469, 0.862, 6.625], [4.316, 4.775, 12.344], [4.783, 8.527, 10.76], [5.535, 2.601, 11.666], [7.447, 4.266, 7.885], [7.717, 10.283, 6.569], [4.834, 8.659, 7.334], [3.55, 8.438, 5.041], [6.642, 0.136, 9.573], [1.484, 5.181, 6.73], [7.299, 7.582, 7.319], [6.77, 1.044, 13.5], [7.728, 9.505, 9.061], [3.145, 0.042, 13.928], [5.354, 0.035, 5.7], [1.858, 5.508, 13.187], [2.321, 7.546, 5.663], [2.575, 6.396, 18.304], [10.379, 4.388, 19.99], [3.669, 4.473, 23.908], [6.114, 7.967, 23.956], [7.785, 0.946, 20.302], [6.434, 6.215, 22.144], [7.551, 0.967, 22.424], [0.045, 6.103, 18.223], [3.713, 6.212, 21.948], [0.082, 2.688, 17.992], [2.564, 8.018, 20.284], [8.968, 9.715, 21.947], [7.552, 4.466, 22.43], [8.922, 7.968, 23.905], [3.668, 0.968, 23.899], [2.303, 7.964, 22.426], [6.109, 0.963, 23.949], [1.376, 4.49, 18.521], [5.368, 9.758, 18.051], [0.06, 9.933, 18.241], [9.271, 9.825, 19.937], [7.843, 6.243, 18.32], [8.916, 0.969, 23.9], [2.553, 0.855, 20.181], [1.163, 7.979, 18.481], [10.216, 6.215, 23.533], [2.659, 2.764, 18.431], [2.303, 4.466, 22.43], [4.968, 9.713, 23.527], [6.433, 2.717, 22.142], [1.188, 9.716, 22.146], [9.254, 9.548, 16.645], [2.188, 1.045, 16.442], [6.113, 4.462, 23.959], [7.32, 0.965, 10.792], [8.962, 2.72, 21.948], [4.965, 6.214, 23.535], [2.299, 0.967, 22.428], [3.712, 2.723, 21.949], [9.142, 6.106, 19.846], [7.554, 7.965, 22.429], [4.095, 2.802, 19.845], [1.184, 6.215, 22.138], [1.962, 4.537, 16.556], [8.004, 9.835, 18.34], [10.307, 7.997, 19.945], [9.181, 2.758, 19.827], [8.92, 4.473, 23.905], [3.716, 9.713, 21.943], [1.182, 2.716, 22.138], [2.654, 9.526, 18.153], [5.164, 8.022, 19.998], [2.59, 4.545, 20.251], [10.373, 1.076, 20.043], [1.406, 1.038, 18.469], [7.802, 7.999, 20.238], [10.215, 9.715, 23.535], [4.019, 6.322, 19.779], [0.864, 7.963, 23.955], [0.859, 0.967, 23.957], [4.965, 2.716, 23.534], [5.221, 6.643, 17.898], [0.863, 4.463, 23.956], [7.887, 4.441, 20.318], [3.672, 7.966, 23.898], [3.957, 9.675, 19.791], [10.214, 2.716, 23.532], [6.688, 7.983, 18.436], [7.898, 2.52, 18.253], [6.532, 0.959, 18.576], [6.439, 9.714, 22.136], [8.962, 6.217, 21.947], [5.076, 4.57, 19.717], [8.982, 2.454, 16.254], [8.15, 7.312, 11.722], [3.042, 8.132, 14.626], [7.918, 8.071, 16.477], [7.463, 0.749, 16.135], [4.914, 4.573, 16.156], [5.252, 2.499, 18.087], [2.847, 3.216, 14.122], [1.418, 9.248, 12.606], [0.245, 8.135, 16.578], [6.427, 4.513, 17.79], [3.623, 2.853, 16.298], [3.484, 6.205, 16.065], [3.86, 9.921, 16.066], [8.044, 2.995, 12.283], [9.307, 6.227, 16.089], [4.994, 1.308, 15.566], [1.207, 1.212, 14.205], [10.008, 0.485, 15.498]]}, "structure_after_r2SCAN": {"cell_angstrom": [10.5, 10.5, 29.0], "elements": "Si Si O O Si O O Si O Si Si Si O O O O Si Si O O O O Si O O O O O Si O Si O O O O O Si O Si O Si O O O O O O O O O Si O Si Si Si Si O Si O O O O O Si Si O O O O O O Si O O O O O O Hf O O O O O Hf O O Hf O Hf O O Hf O O O Hf Hf O Hf Hf O O Hf O O O O Hf Hf O Hf Hf Hf O O O O Hf O O O O O O O Hf O Hf Hf O O Hf O O O O Hf Hf Hf O Hf O O O Sm La O O O O O O O O Sm Sm La Sm O La O La O", "tags": "10011110111001011101001010100101101010011100011111101000111000010011101011221221211222222111112112122221121222212121111222111111212221212121112211111111111111111111", "positions_angstrom": [[9.648, 3.437, 12.487], [10.06, 7.42, 6.139], [2.42, 7.739, 7.278], [3.726, 8.044, 9.582], [6.354, 0.767, 14.975], [0.704, 3.337, 9.398], [4.275, 4.171, 9.772], [6.4, 3.985, 6.686], [5.344, 9.98, 10.159], [6.981, 1.923, 12.056], [0.448, 8.817, 11.237], [7.18, 6.887, 5.833], [9.618, 8.591, 7.191], [3.97, 8.763, 12.064], [2.889, 2.609, 8.202], [0.885, 9.398, 9.769], [1.261, 2.574, 10.732], [7.57, 5.109, 9.253], [6.654, 5.325, 5.743], [9.901, 6.698, 13.385], [2.307, 5.9, 5.482], [6.117, 7.909, 5.102], [5.202, 4.129, 11.07], [0.992, 3.598, 6.676], [2.326, 3.457, 11.524], [8.722, 7.001, 5.273], [0.524, 7.174, 11.1], [6.251, 1.048, 8.25], [8.091, 9.01, 7.556], [8.567, 6.233, 9.543], [3.432, 8.661, 8.128], [1.971, 1.162, 10.346], [5.274, 1.467, 19.919], [0.709, 1.144, 8.123], [6.606, 4.766, 10.466], [4.889, 4.062, 7.255], [0.42, 6.089, 12.318], [2.571, 5.163, 7.956], [4.986, 8.916, 5.727], [5.844, 9.759, 15.102], [1.592, 0.168, 9.098], [6.029, 7.559, 10.97], [0.806, 8.001, 5.235], [0.138, 6.085, 6.9], [6.625, 2.439, 6.104], [8.318, 4.911, 16.069], [9.429, 9.196, 11.539], [10.09, 3.461, 14.008], [0.039, 2.233, 11.754], [10.101, 4.794, 11.696], [2.901, 4.417, 12.716], [2.778, 10.134, 8.12], [2.914, 9.258, 13.164], [1.266, 2.675, 8.011], [3.678, 4.028, 8.322], [6.469, 0.862, 6.625], [4.388, 4.931, 12.213], [4.802, 8.536, 10.724], [5.593, 2.688, 11.654], [7.447, 4.266, 7.885], [7.717, 10.283, 6.569], [4.834, 8.659, 7.334], [3.55, 8.438, 5.041], [6.67, 0.157, 9.568], [1.484, 5.181, 6.73], [7.299, 7.582, 7.319], [6.897, 1.12, 13.432], [7.75, 9.522, 9.054], [3.138, 0.263, 13.679], [5.354, 0.035, 5.7], [1.911, 5.706, 12.827], [2.321, 7.546, 5.663], [2.726, 6.905, 18.193], [10.515, 4.925, 19.85], [3.807, 5.016, 23.754], [6.252, 8.511, 23.802], [7.92, 1.406, 20.098], [6.572, 6.759, 21.989], [7.689, 1.511, 22.269], [0.217, 6.642, 18.114], [3.851, 6.756, 21.793], [0.224, 3.218, 17.876], [2.693, 8.55, 20.14], [9.106, 10.258, 21.792], [7.689, 5.01, 22.275], [9.06, 8.511, 23.75], [3.806, 1.512, 23.744], [2.44, 8.508, 22.271], [6.247, 1.506, 23.794], [1.52, 5.013, 18.399], [5.472, 10.234, 18.006], [0.184, 10.45, 18.107], [9.375, 10.334, 19.752], [8.045, 6.998, 18.084], [9.053, 1.513, 23.746], [2.712, 1.411, 20.064], [1.331, 8.496, 18.405], [10.354, 6.759, 23.378], [2.79, 3.268, 18.306], [2.44, 5.01, 22.276], [5.105, 10.257, 23.373], [6.571, 3.261, 21.987], [1.326, 10.26, 21.991], [9.488, 9.925, 16.391], [2.199, 1.514, 16.297], [6.251, 5.006, 23.805], [7.357, 1.04, 10.733], [9.099, 3.264, 21.793], [5.102, 6.757, 23.381], [2.437, 1.511, 22.274], [3.85, 3.267, 21.795], [9.282, 6.67, 19.67], [7.692, 8.508, 22.275], [4.246, 3.282, 19.705], [1.321, 6.758, 21.984], [2.087, 5.088, 16.416], [8.129, 10.145, 18.084], [10.423, 8.527, 19.819], [9.339, 3.296, 19.678], [9.058, 5.016, 23.751], [3.853, 10.256, 21.789], [1.32, 3.259, 21.984], [2.765, 10.104, 18.094], [5.278, 8.527, 19.978], [2.719, 5.089, 20.109], [10.508, 1.601, 19.907], [1.512, 1.545, 18.375], [7.926, 8.545, 20.156], [10.352, 10.258, 23.38], [4.14, 6.8, 19.68], [1.002, 8.507, 23.801], [0.996, 1.511, 23.803], [5.102, 3.259, 23.38], [5.349, 7.149, 17.846], [1.0, 5.007, 23.801], [8.012, 5.015, 20.081], [3.809, 8.51, 23.743], [4.088, 10.223, 19.697], [10.351, 3.26, 23.378], [6.71, 8.536, 18.501], [8.04, 3.023, 18.125], [6.685, 1.449, 18.385], [6.576, 10.258, 21.981], [9.099, 6.761, 21.793], [5.198, 5.058, 19.597], [9.127, 2.906, 16.108], [8.156, 7.427, 11.688], [3.032, 8.404, 14.521], [8.506, 8.504, 15.585], [7.459, 1.233, 16.107], [5.136, 5.075, 15.967], [5.406, 2.976, 17.923], [2.907, 3.552, 14.033], [1.428, 9.29, 12.442], [0.614, 8.658, 16.449], [6.673, 5.071, 17.686], [3.788, 3.318, 16.177], [3.708, 6.7, 16.005], [3.813, 10.271, 15.953], [8.102, 3.104, 12.188], [9.738, 6.659, 15.828], [5.016, 1.632, 15.321], [1.344, 1.604, 14.081], [10.048, 0.869, 15.208]]}, "notes_on_the_results": {"known_limit": "Where our DFT code holds a lanthanide's 4f shell in the core, it uses pslibrary's PAW files with an added f projector. That projector was set by agreement with VASP, so a repeat in VASP isn't wholly independent. "}, "run_times": ["melt and quench of 2 cells with the learned potential PET-MAD, 64 runs (164 atoms): 2,513 to 6,662 s each on 4 vCPUs (AMD EPYC, Intel Xeon).", "r²SCAN relaxation in our DFT code, 128 runs (164 atoms): 166 to 1,082 s each on 16 vCPUs (AMD EPYC, Intel Xeon).", "HSE06 single point in our DFT code, 4 runs (164 atoms): 564 to 1,004 s each on 16 vCPUs (AMD EPYC, Intel Xeon)."]}